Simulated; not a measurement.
{"formula": "TiCo2Ga5", "space_group": "I4/mmm", "property": "magnetic moments under pressure", "method": {"name": "r²SCAN, from cells of slightly less and more volume with the shape and atoms relaxed, at 0 K", "program": "dft", "known_error": "In our tests of r²SCAN on three strongly magnetic metals, the net moment's fall with pressure was within 12% of the measured one in two of them, but three times too small in YFe₂, and in 29 crystals whose d ln m/d ln V was 1 or more, another meta-GGA found no magnetic order in half, and typically differed by a factor of two in the rest."}, "notes": ["The remaining notes are on the crystal's structure and ground state.", "r²SCAN puts the magnetic metals Cr, Fe and Co too low in energy beside many of their compounds, so one that has been made can seem unstable, most of all where that element is among its competing phases."], "caution": "The crystal's structure or ground state is in some doubt; see the notes after the results.", "values": {"log_moment_slope_with_log_volume": 5.3, "hydrostatic_bulk_modulus_GPa": 133}, "structure": {"cell": {"a": 3.859, "c": 14.589}, "sites": [["Ti", "2a", 0, 0, 0], ["Co", "4e", 0, 0, 0.2397], ["Ga", "2b", 0, 0, 0.5], ["Ga", "8g", 0, 0.5, 0.1447]], "relaxed_in": "r²SCAN", "starting_structure": "a guess, made by putting other elements into a known structure and scaling its cell"}, "ground_state": {"method": "r²SCAN", "program": "dft", "energy_above_hull_meV_per_atom": 46, "magnetic_order": "ferromagnetic", "kind_of_order_is_decided_in_this_method": false}, "notes_on_the_results": {"notes": ["With 2% less and more volume (steps of 0.02 in ln V), and the shape and atoms relaxed, in the same magnetic order, the pressure changes by +2.79 and −2.53 GPa, which is a bulk modulus of 133 GPa. Each 1% of volume changes a by 0.34% and c by 0.31%.", "The integral of the spin density's size, which is 0.13 μB per atom, changes by −11.04% when squeezed and by +10.18% when stretched, so d ln m/d ln V is 5.30. The net moment changes by −0.072 and +0.065 μB per formula unit.", "The remaining notes are on the crystal's structure and ground state.", "The magnetic order is undecided, since the lowest states are too close to rank with confidence. DFT often gives a metal weak moments that the real one lacks, so this one's may not be real."]}, "run_times": {"this_property": ["r²SCAN relaxation in a fixed cell, 5 runs (8 atoms, 800 k-points, spin-polarised): from 8 s (1 step) to 48 s (3 steps) on 16 vCPUs, summing to 2.0 min."]}}